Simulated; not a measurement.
{"formula": "Y2FeCo2", "space_group": "Immm", "property": "orbital make-up of the electronic states", "method": {"name": "r²SCAN, with Löwdin's projections of the states", "program": "our DFT code", "known_error": "In our tests on 61 crystals, our DFT code and VASP agreed within 0.05 eV on a centre and 1 point on a share nine times in ten, but another choice of orbitals often changes a share by 10 to 60% of itself, and typically moves a centre by 0.1 eV, or by 0.3 for an early metal's d and 0.7 for a metal's p."}, "notes": ["Our DFT code projects the states on free atoms' orbitals, made orthogonal by Löwdin's method, and our own script averages over energy, so counts and shares are approximate.", "A shell's centre is the mean energy of the middle 80% of its filled states, over all its element's atoms, and its marks are the means around their 10% and 90% points. Its count includes its share of the bonds, so a formally empty shell has one too.", "Energies are from the Fermi level, and states are counted down to −12 eV, or −17 for Y 4d. A shell may have gaps between its marks, so its centre is a mean and needn't be a level. Weight in a distant band can pull a mark far out, and the centre too.", "Densities of states are of both spins, and are converged to about 5%, except beside narrow peaks and in dips. Those at the Fermi level are averaged over about 0.1 eV, so beside a steep edge they take in its tail.", "The rest of the states lies in shells that aren't named, such as most elements' outer s, or in no orbital, as between the atoms. Most metals' empty p shells aren't projected on, so their neighbours' counts and shares take in part of that weight.", "The d shell of Y is wide enough to take in part of the neighbours' states, so its weight in the filled states and at the Fermi level can be too high.", "The remaining notes are on the crystal's structure and ground state.", "r²SCAN puts the magnetic metals Cr, Fe and Co too low in energy beside many of their compounds, so one that has been made can seem unstable, most of all where that element is among its competing phases.", "r²SCAN can give a metal moments that are too large, or that the real one lacks, and can choose the wrong order."], "values": {"filled_shells": {"Y 4d": {"electrons_per_atom": 2.2, "centre_eV": -2.03, "lower_mark_eV": -4.0, "upper_mark_eV": -0.4}, "Fe 3d": {"electrons_per_atom": 6.7, "centre_eV": -2.55, "lower_mark_eV": -3.9, "upper_mark_eV": -0.8}, "Co 3d": {"electrons_per_atom": 7.8, "centre_eV": -2.12, "lower_mark_eV": -3.5, "upper_mark_eV": -0.9}}, "states_at_the_fermi_level_per_eV_per_atom": 0.65, "mean_states_per_eV_per_atom_in_ranges_from_the_fermi_level": {"−1.5 to 0 eV": 1.13, "−0.3 to 0 eV": 0.67, "0 to 0.3 eV": 0.79, "0 to 1.5 eV": 0.95}, "shares_at_the_fermi_level_percent": {"Y 4d": 39, "Co 3d": 29, "Fe 3d": 16, "the rest": 16}, "states_at_the_fermi_level_per_eV_per_atom_of_its_element": {"Y 4d": 0.64, "Fe 3d": 0.52, "Co 3d": 0.47}}, "structure": {"cell": {"a": 4.019, "b": 5.198, "c": 8.656}, "sites": [["Y", "4i", 0, 0, 0.2995], ["Fe", "2b", 0, 0.5, 0.5], ["Co", "4g", 0, 0.2677, 0]], "relaxed_in": "r²SCAN", "starting_structure": "a calculated one from the Alexandria database"}, "ground_state": {"method": "r²SCAN", "program": "our DFT code", "energy_above_hull_meV_per_atom": 56, "magnetic_order": "antiferromagnetic"}, "notes_on_the_results": {"notes": ["Within 1.5 eV of the Fermi level the density of states, per eV and atom and averaged over about 0.1 eV, is highest (1.76) at −1.15 eV. Within 1.5 eV of the Fermi level it is lowest (0.65) at −0.05 eV."]}, "run_times": {"this_property": ["Our DFT code, r²SCAN single point with density of states (10 atoms, 252 k-points, 1,664-point k-mesh for the density of states, spin-polarised): 34 s on 16 vCPUs (AMD EPYC)."]}}